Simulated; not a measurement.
{"formula": "La2Ag3Ga", "space_group": "Pmm2", "property": "electric field gradients and quadrupole couplings", "method": {"name": "r²SCAN", "program": "dft", "known_error": "In our tests on 74 crystals, 83 quadrupole couplings of various elements lay typically 10% from the measured ones, and within 25% four times in five, though small ones can be far off."}, "notes": ["The gradients are for atoms at rest. Vzz is the tensor's principal value of largest size. A coupling is the size of eQVzz/h, for the isotope's tabulated quadrupole moment Q (Stone, IAEA, INDC(NDS)-0833, 2021). A site's number counts its element's sites in the structure's order."], "caution": "Some of these results are doubtful; see the notes after them.", "structure": {"cell": {"a": 3.733, "b": 4.691, "c": 8.334}, "sites": [["La", "1a", 0, 0, 0], ["La", "1b", 0, 0.5, 0.4938], ["Ag", "1c", 0.5, 0, 0.3229], ["Ag", "1c", 0.5, 0, 0.659], ["Ag", "1d", 0.5, 0.5, 0.8402], ["Ga", "1d", 0.5, 0.5, 0.1669]], "relaxed_in": "r²SCAN", "starting_structure": "a calculated one from the Alexandria database"}, "values": {"sites": {"La1": {"Vzz_1e21_V_per_m2": 4.43, "asymmetry": 0.28, "isotope": "139La", "quadrupole_coupling_size_MHz": 22.1, "highest_NQR_line_MHz": 4.69}, "La2": {"Vzz_1e21_V_per_m2": 4.86, "asymmetry": 0.16, "isotope": "139La", "quadrupole_coupling_size_MHz": 24.2, "highest_NQR_line_MHz": 5.18}, "Ag1": {"Vzz_1e21_V_per_m2": 17.0, "asymmetry": 0.16}, "Ag2": {"Vzz_1e21_V_per_m2": 12.4, "asymmetry": 0.49}, "Ag3": {"Vzz_1e21_V_per_m2": 13.9, "asymmetry": 0.66}, "Ga": {"Vzz_1e21_V_per_m2": 8.58, "asymmetry": 0.11, "Vzz_axis": "along a", "isotope": "69Ga", "quadrupole_coupling_size_MHz": 35.5, "highest_NQR_line_MHz": 17.8}}}, "ground_state": {"method": "r²SCAN", "program": "dft", "energy_above_hull_meV_per_atom": 23, "magnetic_order": "none"}, "notes_on_the_results": {"notes": ["By Löwdin's projections, Ga's p orbital along the axis of Vzz holds 0.69 electrons, and the two across it 0.92 each on average. These counts move charge from anions to cations, so they compare only between sites with like neighbours, and to about 0.03 electron. In our tests such counts followed large changes of a gradient, but not always those of about 10%.", "At La1, La2, Ag1, Ag2 and Ag3, a coarser mesh of k-points may change the gradient by up to a quarter, or by 0.04 × 10²¹ V/m² where it is small."]}, "run_times": {"this_property": ["r²SCAN single point with electric field gradients (6 atoms, 2,688 k-points): 34 s on 16 vCPUs (AMD EPYC).", "r²SCAN single point with electric field gradients (6 atoms, 1,300 k-points): 73 s on 4 vCPUs (AMD EPYC).", "r²SCAN single point (6 atoms, 594 k-points): 47 s on 4 vCPUs (AMD EPYC).", "Together these used 17 vCPU-minutes."]}}